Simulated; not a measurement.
{"formula": "MnFe4Al3", "space_group": "P4/mmm", "property": "magnetic ground state among collinear orders", "method": {"name": "r²SCAN", "program": "dft", "known_error": "On metals of V to Ni other than oxides and halides in our tests, it told rightly whether a magnet has a net moment or is an antiferromagnet in 82 of 96, made strong magnets' net moments 14% too large on average, and gave moments to 13 of 22 that have no magnetic order. Its competing phases and elements may have used one too. Put on one zero, their energies agreed within 0.13 meV per atom in nine of ten, but about one magnetic run in fifty ended in another state."}, "notes": ["The moments are spins alone, and a site's is that within a sphere whose radius is about 0.4 of its atom's shortest bond.", "A label such as Fe1 counts that element's sites, in the structure's order.", "Moments that are too large can reverse the polarisation's sign, as they do in iron.", "r²SCAN puts the magnetic metals Cr, Fe and Co too low in energy beside many of their compounds, so one that has been made can seem unstable, most of all where that element is among its competing phases.", "In our tests r²SCAN made most magnetic metals' net moments too large, a few by over half. A weak moment can be several times too large, and even a large one may not be real."], "caution": "Some of these results are doubtful; see the notes after them.", "structure": {"cell": {"a": 2.636, "c": 14.756}, "sites": [["Mn", "1a", 0, 0, 0], ["Fe", "2h", 0.5, 0.5, 0.1272], ["Fe", "2h", 0.5, 0.5, 0.3749], ["Al", "1b", 0, 0, 0.5], ["Al", "2g", 0, 0, 0.2503]], "relaxed_in": "r²SCAN", "starting_structure": "a calculated one from the Alexandria database"}, "values": {"magnetic_order": "ferrimagnetic", "kind_of_order_is_decided_in_this_method": false, "net_moment_μB_per_formula_unit": 3.84, "magnetisation_T": 0.44, "site_moments_μB": {"Mn": 3.56, "Fe1": [2.71, -2.44], "Fe2": [2.49, -2.49]}, "spin_polarisation_at_fermi_level_percent": -19, "list_of_orders": [{"order": "the ground state's order (spins opposed in none of the Mn–Mn pairs at 2.64 Å, half of the Fe1–Mn pairs at 2.65 Å, all of the Fe1–Fe2 pairs at 3.66 Å, all of the Fe2–Fe2 pairs at 3.69 Å and none at 3.73 Å)", "energy_meV_per_magnetic_atom": -66}, {"order": "spins opposed in none of the Mn–Mn pairs at 2.64 Å, none of the Fe1–Mn pairs at 2.65 Å, all of the Fe1–Fe2 pairs at 3.66 Å, none of the Fe2–Fe2 pairs at 3.69 Å and none at 3.73 Å", "energy_meV_per_magnetic_atom": -30}, {"order": "spins opposed in none of the Mn–Mn pairs at 2.64 Å, none of the Fe1–Mn pairs at 2.65 Å, none of the Fe1–Fe2 pairs at 3.66 Å, all of the Fe2–Fe2 pairs at 3.69 Å and none at 3.73 Å", "energy_meV_per_magnetic_atom": -17.7}, {"order": "parallel spins", "energy_meV_per_magnetic_atom": 0}, {"order": "Fe opposed to Mn (spins opposed in none of the Mn–Mn pairs at 2.64 Å, all of the Fe1–Mn pairs at 2.65 Å, none of the Fe1–Fe2 pairs at 3.66 Å, none of the Fe2–Fe2 pairs at 3.69 Å and none at 3.73 Å)", "energy_meV_per_magnetic_atom": 23}, {"order": "spins opposed in all of the Mn–Mn pairs at 2.64 Å, half of the Fe1–Mn pairs at 2.65 Å, none of the Fe1–Fe2 pairs at 3.66 Å, all of the Fe2–Fe2 pairs at 3.69 Å and none at 3.73 Å", "energy_meV_per_magnetic_atom": 111}]}, "ground_state": {"method": "r²SCAN", "program": "dft", "energy_above_hull_meV_per_atom": 107}, "notes_on_the_results": {"notes": ["By their coarse meshes of k-points, the list's energies can be several meV off.", "The polarisation is averaged over about 0.1 eV, and is negative since it favours the minority spin.", "The crystal's relaxation moved far from the starting structure.", "The magnetic order is undecided, since most of the net moment is that of Mn spins, alone or in chains or layers, on which the other spins' couplings largely cancel, and no order was obtained that differs only in that these alternate. The values are for the one that ends lowest. Spins are opposed in half of the Fe1–Mn pairs at 2.65 Å and in all of the Fe1–Fe2 pairs at 3.66 Å.", "This is the lowest state found from 48 collinear starts. The list's distances and energies, per Mn or Fe atom, are from rougher runs with fewer k-points, on one structure close to the final one. With the two compared states relaxed and with the full k-points, this state lies 61 meV per Mn or Fe atom below parallel spins. The list leaves out further states, from −3.3 up.", "In its magnetic order, a distortion shifts atoms by up to 0.02 Å, which is averaged out in the structure that is given."]}}